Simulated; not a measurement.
{"formula": "Sr2Ta2O7", "space_group": "Fd-3m", "property": "electronic permittivity and Born charges", "method": {"name": "HSE06 perturbation theory, with the ions held, on the structure from r²SCAN", "program": "dft", "known_error": "In our tests of HSE06 on 19 crystals without moments, the electronic permittivity was typically 2% from the measured one, and at worst 35% too low."}, "notes": ["The indices and the reflectance, at normal incidence, hold well below the gap and above the vibrations, and the polarisability is by Clausius and Mossotti's relation.", "Tensors have x along a and y in the plane of a and b, and a Born tensor is that of the atom at its site's listed position, with a row for each direction of the field. An element's sites are numbered in the structure's order.", "The structure's stability wasn't tested in HSE06.", "The values leave out spin–orbit coupling.", "The remaining notes are on the crystal's structure and ground state.", "The gap in r²SCAN is typically 20 to 30% too narrow, by our tests."], "caution": "The crystal's structure or ground state is in some doubt; see the notes after the results.", "values": {"electronic_permittivity": 4.22, "refractive_index": 2.05, "principal_refractive_indices": [2.053, 2.053, 2.053], "birefringence": 0.0, "reflectance_below_the_gap": 0.119, "electronic_polarisability_Å3_per_formula_unit": 18.6, "electronic_permittivity_tensor": [[4.22, 0, 0], [0, 4.22, 0], [0, 0, 4.22]], "born_charges_e": [{"site": "Sr", "mean": 2.48, "tensor": [[2.48, 0.21, 0.21], [0.21, 2.48, 0.21], [0.21, 0.21, 2.48]]}, {"site": "Ta", "mean": 7.6, "tensor": [[7.6, 0.77, 0.77], [0.77, 7.6, 0.77], [0.77, 0.77, 7.6]]}, {"site": "O1", "mean": -2.47}, {"site": "O2", "mean": -2.95, "tensor": [[-1.88, 0, 0], [0, -3.48, -2.08], [0, -2.08, -3.48]]}]}, "structure": {"origin_choice": 2, "cell": {"a": 10.64}, "sites": [["Sr", "16c", 0, 0, 0], ["Ta", "16d", 0.5, 0.5, 0.5], ["O", "8a", 0.125, 0.125, 0.125], ["O", "48f", 0.4378, 0.125, 0.125]], "relaxed_in": "r²SCAN", "starting_structure": "a guess, made by putting other elements into another crystal's structure, and relaxing or resizing it with learned potentials"}, "ground_state": {"method": "r²SCAN", "program": "dft", "energy_above_hull_meV_per_atom": 56, "magnetic_order": "none"}, "notes_on_the_results": {"notes": ["The remaining notes are on the crystal's structure and ground state.", "The crystal lies 56 meV per atom above another structure of this formula, one from the Materials Project in space group Cmc2_1."]}, "run_times": {"this_property": ["HSE06 single point (22 atoms, 16 k-points): 19 s on 16 vCPUs (Intel Xeon).", "HSE06 DFPT permittivity and Born charges with their ground state (22 atoms, 16 k-points, further k-points of its own for the field's response): 59 s on 16 vCPUs (Intel Xeon).", "Together these used 21 vCPU-minutes."]}}